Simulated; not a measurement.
{"formula": "C12H16O5", "space_group": "P-1", "property": "electric field gradients and quadrupole couplings", "method": {"name": "r²SCAN+rVV10", "program": "dft", "known_error": "In our tests on 74 crystals, 83 quadrupole couplings of various elements lay typically 10% from the measured ones, and within 25% four times in five, though small ones can be far off."}, "notes": ["The gradients are for atoms at rest. Vzz is the tensor's principal value of largest size. A coupling is the size of eQVzz/h, for the isotope's tabulated quadrupole moment Q (Stone, IAEA, INDC(NDS)-0833, 2021). A site's number counts its element's sites in the structure's order.", "Our tests had no ²H. Where water or a CH₃, NH₃ or NH₄ group turns, a measured coupling is an average, and can be far smaller.", "The remaining notes are on the crystal's structure and ground state.", "In a crystal of molecules, the gap in r²SCAN+rVV10 was typically 35 to 45% narrower than by G₀W₀ in our tests."], "caution": "Some of these results are doubtful; see the notes after them.", "values": {"sites": {"C1": {"Vzz_1e21_V_per_m2": 4.33, "asymmetry": 0.18}, "C2": {"Vzz_1e21_V_per_m2": 2.9, "asymmetry": 0.16}, "C3": {"Vzz_1e21_V_per_m2": 2.69, "asymmetry": 0.48}, "C4": {"Vzz_1e21_V_per_m2": -3.65, "asymmetry": 0.72}, "C5": {"Vzz_1e21_V_per_m2": -0.94, "asymmetry": 0.79}, "C6": {"Vzz_1e21_V_per_m2": 2.91, "asymmetry": 0.08}, "C7": {"Vzz_1e21_V_per_m2": -1.05, "asymmetry": 0.98}, "C8": {"Vzz_1e21_V_per_m2": 2.83, "asymmetry": 0.24}, "C9": {"Vzz_1e21_V_per_m2": 3.94, "asymmetry": 0.24}, "C10": {"Vzz_1e21_V_per_m2": 3.02, "asymmetry": 0.12}, "C11": {"Vzz_1e21_V_per_m2": 2.91, "asymmetry": 0.14}, "C12": {"Vzz_1e21_V_per_m2": 0.84, "asymmetry": 0.26}, "H1": {"Vzz_1e21_V_per_m2": 2.93, "asymmetry": 0.06, "isotope": "2H", "quadrupole_coupling_size_MHz": 0.202, "highest_NQR_line_MHz": 0.155}, "H2": {"Vzz_1e21_V_per_m2": 2.73, "asymmetry": 0.06, "isotope": "2H", "quadrupole_coupling_size_MHz": 0.189, "highest_NQR_line_MHz": 0.144}, "H3": {"Vzz_1e21_V_per_m2": 2.72, "asymmetry": 0.02, "isotope": "2H", "quadrupole_coupling_size_MHz": 0.188, "highest_NQR_line_MHz": 0.142}, "H4": {"Vzz_1e21_V_per_m2": 2.64, "asymmetry": 0.07, "isotope": "2H", "quadrupole_coupling_size_MHz": 0.183, "highest_NQR_line_MHz": 0.14}, "H5": {"Vzz_1e21_V_per_m2": 2.73, "asymmetry": 0.02, "isotope": "2H", "quadrupole_coupling_size_MHz": 0.188, "highest_NQR_line_MHz": 0.142}, "H6": {"Vzz_1e21_V_per_m2": 2.75, "asymmetry": 0.04, "isotope": "2H", "quadrupole_coupling_size_MHz": 0.19, "highest_NQR_line_MHz": 0.145}, "H7": {"Vzz_1e21_V_per_m2": 2.76, "asymmetry": 0.04, "isotope": "2H", "quadrupole_coupling_size_MHz": 0.19, "highest_NQR_line_MHz": 0.145}, "H8": {"Vzz_1e21_V_per_m2": 2.74, "asymmetry": 0.02, "isotope": "2H", "quadrupole_coupling_size_MHz": 0.189, "highest_NQR_line_MHz": 0.143}, "H9": {"Vzz_1e21_V_per_m2": 2.77, "asymmetry": 0.06, "isotope": "2H", "quadrupole_coupling_size_MHz": 0.191, "highest_NQR_line_MHz": 0.147}, "H10": {"Vzz_1e21_V_per_m2": 2.91, "asymmetry": 0.06, "isotope": "2H", "quadrupole_coupling_size_MHz": 0.201, "highest_NQR_line_MHz": 0.154}, "H11": {"Vzz_1e21_V_per_m2": 3.16, "asymmetry": 0.26, "isotope": "2H", "quadrupole_coupling_size_MHz": 0.218, "highest_NQR_line_MHz": 0.178}, "H12": {"Vzz_1e21_V_per_m2": 2.86, "asymmetry": 0.06, "isotope": "2H", "quadrupole_coupling_size_MHz": 0.198, "highest_NQR_line_MHz": 0.151}, "H13": {"Vzz_1e21_V_per_m2": 2.85, "asymmetry": 0.03, "isotope": "2H", "quadrupole_coupling_size_MHz": 0.197, "highest_NQR_line_MHz": 0.149}, "H14": {"Vzz_1e21_V_per_m2": 2.87, "asymmetry": 0.06, "isotope": "2H", "quadrupole_coupling_size_MHz": 0.198, "highest_NQR_line_MHz": 0.152}, "H15": {"Vzz_1e21_V_per_m2": 3.28, "asymmetry": 0.23, "isotope": "2H", "quadrupole_coupling_size_MHz": 0.227, "highest_NQR_line_MHz": 0.183}, "H16": {"Vzz_1e21_V_per_m2": 2.82, "asymmetry": 0.03, "isotope": "2H", "quadrupole_coupling_size_MHz": 0.195, "highest_NQR_line_MHz": 0.148}, "O1": {"Vzz_1e21_V_per_m2": -17.7, "asymmetry": 0.89, "Vzz_axis": "at 88° to its shortest bond (to C)", "isotope": "17O", "quadrupole_coupling_size_MHz": 11.0, "highest_NQR_line_MHz": 2.96}, "O2": {"Vzz_1e21_V_per_m2": 26.9, "asymmetry": 0.95, "Vzz_axis": "at 60° to its shortest bond (to C)", "isotope": "17O", "quadrupole_coupling_size_MHz": 16.6, "highest_NQR_line_MHz": 4.44}, "O3": {"Vzz_1e21_V_per_m2": -27.1, "asymmetry": 0.95, "Vzz_axis": "at 89° to its shortest bond (to O)", "isotope": "17O", "quadrupole_coupling_size_MHz": 16.8, "highest_NQR_line_MHz": 4.47}, "O4": {"Vzz_1e21_V_per_m2": 28.8, "asymmetry": 0.73, "Vzz_axis": "towards a neighbouring O", "isotope": "17O", "quadrupole_coupling_size_MHz": 17.8, "highest_NQR_line_MHz": 4.93}, "O5": {"Vzz_1e21_V_per_m2": 27.8, "asymmetry": 0.78, "Vzz_axis": "towards a neighbouring O", "isotope": "17O", "quadrupole_coupling_size_MHz": 17.2, "highest_NQR_line_MHz": 4.72}}}, "structure": {"cell": {"a": 6.155, "b": 9.826, "c": 10.56, "alpha": 112.09, "beta": 95.37, "gamma": 103.15}, "sites": [["C", "2i", 0.002, 0.2931, 0.4149], ["C", "2i", 0.0054, 0.1824, 0.0638], ["C", "2i", 0.0389, 0.3318, 0.8837], ["C", "2i", 0.0581, 0.3013, 0.6369], ["C", "2i", 0.0571, 0.4094, 0.7849], ["C", "2i", 0.1734, 0.7381, 0.0987], ["C", "2i", 0.1634, 0.8258, 0.4457], ["C", "2i", 0.19, 0.8136, 0.0103], ["C", "2i", 0.2272, 0.7967, 0.5753], ["C", "2i", 0.2181, 0.2544, 0.0493], ["C", "2i", 0.2342, 0.3272, 0.9589], ["C", "2i", 0.3544, 0.9369, 0.7048], ["H", "2i", -0.0074, 0.122, 0.1312], ["H", "2i", 0.0083, 0.6346, 0.6409], ["H", "2i", 0.0854, 0.5424, 0.2203], ["H", "2i", 0.1047, 0.2166, 0.3687], ["H", "2i", 0.1357, 0.9388, 0.4775], ["H", "2i", 0.2136, 0.5038, 0.8211], ["H", "2i", 0.2554, 0.0192, 0.7342], ["H", "2i", 0.2972, 0.8222, 0.385], ["H", "2i", 0.3263, 0.732, 0.1538], ["H", "2i", 0.3568, 0.8686, -0.0008], ["H", "2i", 0.337, 0.5515, 0.6109], ["H", "2i", 0.3709, 0.2543, 0.1094], ["H", "2i", 0.392, 0.9048, 0.7907], ["H", "2i", 0.3998, 0.381, 0.9458], ["H", "2i", 0.5017, 0.3343, 0.6145], ["H", "2i", 0.5154, 0.9924, 0.6862], ["O", "2i", 0.1052, 0.3904, 0.5578], ["O", "2i", 0.224, 0.2209, 0.6327], ["O", "2i", 0.3673, 0.6938, 0.5287], ["O", "2i", 0.4466, 0.653, 0.6387], ["O", "2i", 0.4437, 0.3337, 0.698]], "relaxed_in": "r²SCAN+rVV10", "starting_structure": "a measured one from the Crystallography Open Database"}, "ground_state": {"method": "r²SCAN+rVV10", "program": "dft", "energy_above_hull_meV_per_atom": 338, "magnetic_order": "none"}, "notes_on_the_results": {"notes": ["By Löwdin's projections, O3's p orbital along the axis of Vzz holds 1.94 electrons, and the two across it 1.28 each on average; O4's p orbital along the axis of Vzz holds 1.03 electrons, and the two across it 1.81 each on average; O5's p orbital along the axis of Vzz holds 1.05 electrons, and the two across it 1.80 each on average. These counts move charge from anions to cations, so they compare only between sites with like neighbours, and to about 0.03 electron. In our tests such counts followed large changes of a gradient, but not always those of about 10%.", "Where the asymmetry is near 1, Vzz's sign and axis say little.", "The remaining notes are on the crystal's structure and ground state.", "Its volume ends 5% smaller than in the measured structure from which it began. The calculation leaves out thermal and zero-point expansion."]}, "run_times": {"this_property": ["r²SCAN+rVV10 single point with electric field gradients (66 atoms, 96 k-points): 30 s on 16 vCPUs (AMD EPYC).", "r²SCAN+rVV10 single point (66 atoms, 96 k-points): 45 s on 16 vCPUs (AMD EPYC).", "Together these used 20 vCPU-minutes."]}}